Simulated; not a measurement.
{"formula": "Cu2CdSnTe3Se", "space_group": "Cm", "property": "effective masses", "method": {"name": "r²SCAN+rVV10 without spin–orbit coupling or phonons, as the bare bands' conductivity masses, averaged over each edge's carriers at 300 K", "program": "The DFT code and BoltzTraP2 26.3.1"}, "notes": ["A carrier's mass is the harmonic mean over directions.", "The distance to the next band is the least at one k-point, among the states within 0.1 eV of the edge.", "Spin–orbit coupling on its heavy atoms can change the masses markedly.", "Coordinates of k are in the reciprocal axes of the conventional cell.", "The remaining notes are on the crystal's structure and ground state.", "r²SCAN+rVV10 puts Cu's and Ag's filled d levels too high, so such a compound's gap is typically 0.6 to 1.1 eV too narrow, and can close.", "With spin–orbit coupling a gap in r²SCAN+rVV10 is usually too narrow, so it needn't be nearer the real one than the gap without."], "caution": "Some of these results are doubtful; see the notes after them.", "values": {"electron_mass_mₑ": 0.18, "electron_masses_by_direction_mₑ": {"at 20° from a": 0.17, "along b": 0.17, "at 20° from the normal to the ab plane": 0.21}, "electron_density_of_states_mass_mₑ": 0.2, "effective_density_of_conduction_states_at_300_K_per_cm3": 2.3e+18, "conduction_bottom_at": "zone-boundary point k = (1, 0, −0.5)", "distance_to_the_next_conduction_band_eV": 1.61, "hole_mass_mₑ": 0.56, "hole_masses_by_direction_mₑ": {"at 15° from the normal to the bc plane": 0.32, "at 15° from c": 0.67, "along b": 1.3}, "hole_density_of_states_mass_mₑ": 0.92, "effective_density_of_valence_states_at_300_K_per_cm3": 2.2e+19, "valence_top_at": "near k = (0, 0.07, 0)", "distance_to_the_next_valence_band_eV": 0.0}, "structure": {"cell": {"a": 8.645, "b": 8.661, "c": 7.406, "beta": 125.35}, "sites": [["Cu", "4b", 0, 0.2374, 0], ["Cd", "2a", 0.4826, 0, 0.478], ["Sn", "2a", 0.0055, 0, 0.483], ["Te", "2a", 0.6099, 0, 0.2022], ["Te", "4b", 0.1379, 0.2489, 0.7732], ["Se", "2a", 0.1045, 0, 0.2104]], "relaxed_in": "r²SCAN+rVV10", "starting_structure": "a calculated one from the Open Quantum Materials Database"}, "ground_state": {"method": "r²SCAN+rVV10", "program": "dft", "energy_above_hull_meV_per_atom": 25, "magnetic_order": "none"}, "notes_on_the_results": {"notes": ["HSE06 puts the conduction bottom at Γ, so the electrons' masses may differ from these.", "HSE06 puts the valence top at Γ, so the holes' masses may differ from these.", "The gap of these bands, 0.11 eV, is well under HSE06's with spin–orbit coupling, 0.49, so a light band's mass is probably too light."], "on_the_method": {"known_error": "These bands' gap is far from HSE06's, which our tests don't cover, and a light band's mass can then be off by a factor of two or more."}}, "run_times": {"this_property": ["r²SCAN+rVV10 single point with band energies, 5 runs (8 atoms, 5×5×5 k-mesh): from 11 s (bands at 72 k-points) to 23 s (bands at 279 k-points) on 16 vCPUs (AMD EPYC), summing to 87 s.", "r²SCAN+rVV10 single point with band energies, 2 runs (8 atoms, 5×5×5 k-mesh): 20 s (bands at 1 k-point) and 30 s (bands at 30 k-points) on 4 vCPUs (AMD EPYC).", "BoltzTraP2, band interpolation and Boltzmann transport (8 atoms, 4 bands, 607 irreducible k-points): 32 s on 4 vCPUs (AMD EPYC).", "Together these used 29 vCPU-minutes."]}}